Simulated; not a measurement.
{"formula": "Sc3Co2RuSn3", "space_group": "P-62m", "property": "electric field gradients and quadrupole couplings", "method": {"name": "r²SCAN", "program": "dft", "known_error": "In our tests on 74 crystals, none a known magnet or with a U, 83 quadrupole couplings lay typically 10% from the measured ones, but small ones can be far off, and in four salts with nearly degenerate d orbitals Fe's Mössbauer splittings were mostly 1.6 to 3 times too large."}, "notes": ["The gradients are for atoms at rest. Vzz is the tensor's principal value of largest size. A coupling is the size of eQVzz/h, for the isotope's tabulated quadrupole moment Q (Stone, IAEA, INDC(NDS)-0833, 2021).", "Spin–orbit coupling is left out, which can move the gradients at and beside Sn. In our tests it moved some heavy elements' by next to nothing, and Bi's in Bi₂Se₃ by over half.", "The remaining notes are on the crystal's structure and ground state.", "r²SCAN puts the magnetic metals Cr, Fe and Co too low in energy beside many of their compounds, so one that has been made can seem unstable, most of all where that element is among its competing phases.", "r²SCAN can give a metal moments that are too large, or that the real one lacks, and can choose the wrong order."], "caution": "Some of these results are doubtful; see the notes after them.", "structure": {"cell": {"a": 7.46, "c": 3.364}, "sites": [["Sc", "3f", 0.3867, 0, 0], ["Co", "2d", "1/3", "2/3", 0.5], ["Ru", "1a", 0, 0, 0], ["Sn", "3g", 0.7127, 0, 0.5]], "relaxed_in": "r²SCAN", "starting_structure": "a calculated one from the Alexandria database"}, "values": {"sites": {"Sc": {"Vzz_1e21_V_per_m2": -0.25, "asymmetry": 0.03, "isotope": "45Sc", "quadrupole_coupling_size_MHz": 1.35, "highest_NQR_line_MHz": 0.29}, "Co": {"Vzz_1e21_V_per_m2": 6.07, "asymmetry": 0.37, "isotope": "59Co", "quadrupole_coupling_size_MHz": 61.7, "highest_NQR_line_MHz": 13.0}, "Ru": {"Vzz_1e21_V_per_m2": 17.4, "asymmetry": 0.03, "isotope": "101Ru", "quadrupole_coupling_size_MHz": 193, "highest_NQR_line_MHz": 57.9}, "Sn": {"Vzz_1e21_V_per_m2": 16.0, "asymmetry": 0.09}}}, "ground_state": {"method": "r²SCAN", "program": "dft", "energy_above_hull_meV_per_atom": 63, "magnetic_order": "antiferromagnetic"}, "notes_on_the_results": {"notes": ["Among the atoms of Sc, Vzz lies along 3 different directions.", "At Co, Ru and Sn, a coarser mesh of k-points may change the gradient by up to a quarter, or by 0.04 × 10²¹ V/m² where it is small.", "The gradients are those of the magnetic state, whose order, uneven filling of the orbitals or slight distortion can give a site a gradient or an asymmetry that the structure's symmetry forbids. Where it makes a site's atoms differ, the largest is given. Vzz runs from −0.25 to −0.14 at Sc. An NQR line leaves out the hyperfine field of that order, which would split it.", "The remaining notes are on the crystal's structure and ground state.", "In its magnetic order, a distortion shifts atoms by up to 0.02 Å, which is averaged out in the structure that is given."]}, "run_times": {"this_property": ["r²SCAN single point with electric field gradients, 2 runs (18 atoms, spin-polarised): 3.0 min (270 k-points) and 7.5 min (600 k-points) on 16 vCPUs."]}}